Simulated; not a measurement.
{"formula": "LaTi4S8", "space_group": "R-3m", "property": "orbital make-up of the electronic states", "method": {"name": "r²SCAN, with Löwdin's projections of the states", "program": "our DFT code", "known_error": "In our tests on 61 crystals, our DFT code and VASP agreed within 0.05 eV on a centre and 1 point on a share nine times in ten, but another choice of orbitals often changes a share by 10 to 60% of itself, and typically moves a centre by 0.1 eV, or by 0.3 for an early metal's d and 0.7 for a metal's p."}, "notes": ["Our DFT code projects the states on free atoms' orbitals, made orthogonal by Löwdin's method, and our own script averages over energy, so counts and shares are approximate."], "caution": "The crystal's structure or ground state is in some doubt; see the notes after the results.", "values": {"filled_shells": null, "shares_at_the_fermi_level_percent": null}, "structure": {"cell": {"a": 6.908, "c": 20.499}, "sites": [["La", "3a", 0, 0, 0], ["Ti", "3b", 0, 0, 0.5], ["Ti", "9d", 0.5, 0, 0.5], ["S", "6c", 0, 0, 0.2346], ["S", "18h", 0.1635, 0.8365, 0.5702]], "relaxed_in": "r²SCAN", "starting_structure": "a calculated one from the Alexandria database"}, "ground_state": {"method": "r²SCAN", "program": "our DFT code", "energy_above_hull_meV_per_atom": 13, "magnetic_order": "ferromagnetic", "kind_of_order_is_decided_in_this_method": false}, "notes_on_the_results": {"notes": ["A run for this analysis departs from the ground state's: a moment differs by 0.21 μB. So one of the two isn't converged, or they are in different states. For that reason its figures, which follow, don't count as the crystal's values. Filled states per atom, of the shells that this analysis covers, with their centre, and in brackets their mean energies around the 10% and the 90% mark: La 5d, 1.7 electrons at −5.41 eV (−13.77 to −1.55); La 4f, 0.3 electrons at −2.71 eV (−4.70 to −0.23); Ti 3d, 2.7 electrons at −3.44 eV (−8.06 to −0.26); S 3p, 4.6 electrons at −3.95 eV (−5.52 to −2.34). Energies are from the Fermi level, and states are counted down to −12 eV, or −17 for La 5d, Ti 3d and S 3p. A shell may have gaps between its marks, and a little weight in a distant band can pull either one far out. The d shell of La is wide enough to take in part of its neighbours' states, so its count can be too high. The f shell of La is empty in the free atom, so what is counted in it is mixed in from other states, and depends much on the projection.", "A run for this analysis departs from the ground state's: a moment differs by 0.21 μB. So one of the two isn't converged, or they are in different states. For that reason its figures, which follow, don't count as the crystal's values. States at the Fermi level, per eV and per atom of each element: La 5d 0.211, La 4f 0.108, Ti 3d 1.336 and S 3p 0.100. So the states there are 3% La 5d, 2% La 4f, 79% Ti 3d, 12% S 3p and 4% in other orbitals. The d shell of La is wide enough to take in part of its neighbours' states, so its share can be too high. All the states, of both spins, per eV and atom: 0.519 at the Fermi level. Below it they average 0.417 over 0.3 eV and 0.172 over 1.5 eV, and above it 0.860 and 1.044. Within 1.5 eV of the Fermi level, and averaged over about 0.1 eV, that density is highest (1.80) at +1.40 eV. Unaveraged, it is under 0.002, as in a gap or a very light band, from about −1.18 to −0.83 eV.", "The remaining notes are on the crystal's structure and ground state.", "The magnetic order is undecided, since the lowest states are too close to rank with confidence. DFT often gives a metal weak moments that the real one lacks, so this one's may not be real."]}, "run_times": {"this_property": ["Our DFT code, r²SCAN single point with density of states, 4 runs (13 atoms, 12×12×12 k-mesh for the density of states, spin-polarised): from 82 s (6×6×6 k-mesh) to 3.0 min (10×10×10 k-mesh) on 16 vCPUs (AMD EPYC), summing to 8.8 min."]}}